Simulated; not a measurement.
{"formula": "Cs3Zn2CoF9", "space_group": "R-3m", "property": "orbital make-up of the electronic states", "method": {"name": "r²SCAN+U (U = 2.3 eV on Co), with Löwdin's projections of the states", "program": "our DFT code", "known_error": "In our tests on eleven compounds of Cr to Ni, VASP's U, which acts on other orbitals than our DFT code's, gave the d states 1 to 9 points more of the valence edge, in one made the lowest empty state another band's, and moved the d states' centre up by up to 0.4 eV and the anion's p down by up to 0.6 in the five where those were compared, while another choice of orbitals often changes a share by 10 to 60% of itself."}, "notes": ["Our DFT code projects the states on free atoms' orbitals, made orthogonal by Löwdin's method, and our own script averages over energy, so counts and shares are approximate.", "A shell's centre is the mean energy of the middle 80% of its filled states, over all its element's atoms, and its marks are the means around their 10% and 90% points. Its count includes its share of the bonds, so a formally empty shell has one too.", "What a shell has below the lowest energy that is counted, as in the 2s bands of N, O and F, is left out, so its count can be short.", "In our tests against measurement (in arXiv:1505.05245 and arXiv:2007.11150), r²SCAN put the d states of Zn and Cd 1.6 to 3.2 eV too high.", "Energies are from the valence-band top, and states are counted down to −12 eV, or −17 for Cs 5p and Zn 3d. A shell may have gaps between its marks, so its centre is a mean and needn't be a level. Weight in a distant band can pull a mark far out, and the centre too.", "The U lowers the filled states of the shell that it acts on and raises the empty ones, so these figures depend on its size.", "The shares of the highest filled and the lowest empty state are means over any states that are degenerate with them. Those within 0.3 eV can differ, since a flatter band nearby can outweigh that state.", "The rest of the states lies in shells that aren't named, such as most elements' outer s, or in no orbital, as between the atoms. Most metals' empty p shells aren't projected on, so their neighbours' counts and shares take in part of that weight.", "The empty d shell of Cs isn't projected on, so the other atoms' shares take in part of that weight.", "These states are calculated without spin–orbit coupling, which would split Cs 5p.", "The remaining notes are on the crystal's structure and ground state.", "In our tests on five chlorides and bromides, the gap in r²SCAN with a U was up to 1.5 eV too narrow. We have tested no fluoride, whose gap may be several eV too narrow.", "r²SCAN+U can choose the wrong magnetic order, or give one to a crystal that really has none."], "caution": "The crystal's structure or ground state is in some doubt; see the notes after the results.", "values": {"filled_shells": {"Cs 5p": {"electrons_per_atom": 6.0, "centre_eV": -6.38, "lower_mark_eV": -6.9, "upper_mark_eV": -4.6}, "Zn 3d": {"electrons_per_atom": 10.0, "centre_eV": -4.58, "lower_mark_eV": -5.9, "upper_mark_eV": -2.4}, "Co 3d": {"electrons_per_atom": 7.2, "centre_eV": -2.15, "lower_mark_eV": -5.2, "upper_mark_eV": 0.0}, "F 2p": {"electrons_per_atom": 5.8, "centre_eV": -3.47, "lower_mark_eV": -5.8, "upper_mark_eV": -2.1}}, "shares_within_0.3_eV_of_the_valence_band_top_percent": {"Co 3d": 84, "F 2p": 15, "the rest": 1}, "shares_within_0.3_eV_of_the_conduction_band_bottom_percent": {"Co 3d": 93, "F 2p": 3, "the rest": 4}, "shares_of_the_highest_filled_state_percent": {"Co 3d": 83, "F 2p": 16, "Zn 3d": 1}, "shares_of_the_lowest_empty_state_percent": {"Co 3d": 75, "the rest": 24}, "other_spins_edge_below_the_valence_band_top_eV": 0.76, "other_spins_edge_above_the_conduction_band_bottom_eV": 0.32, "top_and_bottom_have_opposite_spins": false}, "structure": {"cell": {"a": 6.18, "c": 22.492}, "sites": [["Cs", "3a", 0, 0, 0], ["Cs", "6c", 0, 0, 0.2131], ["Zn", "6c", 0, 0, 0.3775], ["Co", "3b", 0, 0, 0.5], ["F", "9e", 0.5, 0, 0], ["F", "18h", 0.1437, 0.8563, 0.56]], "relaxed_in": "r²SCAN+U (U = 2.3 eV on Co)", "starting_structure": "a calculated one, made by putting other elements into a structure from the Materials Project or the Crystallography Open Database and relaxing it with the learned potential PET-OMat"}, "ground_state": {"method": "r²SCAN+U", "program": "our DFT code", "energy_above_hull_meV_per_atom": 8, "magnetic_order": "ferromagnetic", "kind_of_order_is_decided_in_this_method": false}, "notes_on_the_results": {"notes": ["The highest energy at which Cs 5p holds most of the states is −5.86 eV, with no empty range between that and the next filled states.", "The remaining notes are on the crystal's structure and ground state.", "The magnetic order is undecided, since the lowest states are too close to rank with confidence.", "The gap depends on the order: in r²SCAN+U and on the same k-points, another state, with opposed spins and no net moment, has a gap that is 0.05 eV wider.", "The electrons with a U may settle in several states, and this is the lowest that a search found in this cell."]}, "run_times": {"this_property": ["Our DFT code, r²SCAN+U single point with density of states (15 atoms, 5×5×5 k-mesh, 11×11×11 k-mesh for the density of states, spin-polarised): 48 s on 16 vCPUs (Intel Xeon)."]}}